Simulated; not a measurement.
{"title": "the first reaction of F• near the Si–Si back bond of (*Si)₂SiCl₂, on Si(111), with one Cl on each top Si atom (after 1 Cl₂)", "sort": "an etchant's first reaction at a bond", "process": "chemical etching, by neutral molecules or atoms in a vacuum, with no ions, light or solvent", "equation": "the surface + F(g) → F (on its neighbour Si45), with the surface's Si30–Si45 parted", "notation": "A star marks an atom that is bound to the rest of the solid, a dot a dangling bond, and (g) one molecule or atom in the gas.", "surface": "Si(111), with one Cl on each top Si atom. The surface had already been through (*Si)₃SiCl + Cl₂(g) → (*Si)₂SiCl₂ + *SiCl. Each earlier step gave the lowest such product that a search found, whatever its barrier. Cl74 also leans on Si46, at 2.6 Å, which the site's formula leaves out.", "molecules": ["F, fluorine atom"], "method": {"slab": "The slab was cut from the bulk crystal, with 3 bilayers and an H-capped back. The lowest bilayer and its H are held. For this record DFT relaxed all but the 27 held atoms of the slab's 74 (Si₅₄H₉Cl₁₁), in a periodic cell of 11.53 by 11.53 Å at 120° (1.15 nm²) that is 27.5 Å high.", "dft": "Plane-wave PAW DFT, with a cutoff of 570 eV (around which the plane waves fade out), a 2×2 mesh of k-points shifted from Γ by 0.5 and 0.5 of a step, Gaussian smearing of 0.01 eV and a dipole correction. Each gas is one molecule in a box, at the same cutoff. Structures were converged on r²SCAN+rVV10's own forces, to 0.03 eV/Å unless a doubt says otherwise, by our optimiser, in which a learned potential only chooses the next point. Each energy is then a single point with a search for lower electronic states, magnetic ones included. The values in HSE06-D3(BJ), rev-vdW-DF2 and RPBE are such single points on r²SCAN+rVV10's structures, and not those methods' own minima or saddles. RPBE has no dispersion term, so can put a state that dispersion binds, as it does a large adsorbed molecule, far too high.", "search": "Paths were searched with the potential PET-MAD (PET-MAD-S 1.6, learned from r²SCAN without spin), with D3(BJ) added. From 3 choices of reacting atoms it relaxed 123 poses with the bonds half made, tried to climb from 18 of them to saddles, and drove the bonds from 10 other starts, and found 6 paths, repeats included. The choices were of these sorts: at the reacting atom; at its neighbour. One of the lowest paths was then tried in DFT. Each saddle has a negative curvature in DFT, and was followed down on both sides. A lower path, or another reaction altogether, may exist. Any barrier between the gas and the path's start wasn't searched for in DFT. Beside those counts, a second search from 30 new starts, with another learned potential, offered DFT no further path. Paths that begin after some other reaction were refused. That was so for 8 of the first search's tries, so another reaction may come first.", "zero_point_terms": "They are harmonic, from the vibrations of 7 atoms at and around the reacting bonds, with all the others held.", "warnings": "The optimiser's points go through the program's interface for dynamics, which can warn of a trajectory's energy whenever the search jumps to an unrelated structure. A real change of electronic state at a given structure shows against its single point, and is then listed as a doubt."}, "known_errors": ["For five abstractions of H from silanes and germane by H or Br atoms in the gas, whose measured activation energies are 0.03 to 0.22 eV, r²SCAN+rVV10 and HSE06-D3(BJ) gave no barrier, and CCSD(T) on r²SCAN+rVV10's paths was 67% too low, so all missed our mark. The highest step of one atom's removal didn't predict the measured activation energies of eight whole etches of Si and SiO₂, and missed our mark. Three of those, all by halogens or their atoms, had a stage for which no path to a stable product was found, and the other five were off by 0.8 eV on average (about 80%).", "In a random 44 steps with a whole barrier, a harder search from another seed moved that by a mean 0.04 eV (3%), and lowered no highest saddle by over 0.05 eV, but in two it found only a barrier 0.3 or 0.5 eV (5 or 48%) higher. Of eight with a partial or stray path, it lowered one by 1.05 eV (75% of those barriers' mean). Of 11 with no barrier, it gave a saddle in one. ", "Energies are electronic ones, extrapolated to no smearing, with no zero-point, thermal or entropy terms and no spin–orbit coupling. They hold for this slab and coverage, and the slab's size wasn't varied for this case.", "A surface that earlier steps prepared may not be in its lowest form. ", "Only this bond was searched, so the etchant may react more easily at another. "], "doubts": ["Semilocal DFT spreads an unpaired electron too widely, which usually lowers a radical's barriers, and can remove them.", "Some of these results are doubtful; see the notes after them."], "reacting_bonds": {"mechanism_searched": "A search for the cleavage of just this bond found no path from the whole etchant and surface. So this one asked only for the radical's binding to either of its atoms, and the equation tells what followed. A further try then did find a path for that cleavage, which has a record of its own.", "how_the_search_began": "at its neighbour", "bonds_to_form": ["Si45–F75"]}, "outcome": "One saddle was found on the path. The etchant first binds elsewhere (Si48–F75), so the path starts from there.", "values": [{"quantity": "barrier, from where the etchant first binds", "definition": "The energy of the saddle less that of the path's start.", "eV": {"r²SCAN+rVV10": 0.5, "HSE06-D3(BJ)": 0.49, "rev-vdW-DF2": 0.5, "RPBE": 0.43}, "agreement": "The slab's 3 methods with dispersion span 0.01 eV, or 2% of r²SCAN+rVV10's value.", "zero_point_term_to_add_eV": {"r²SCAN+rVV10": -0.04}}, {"quantity": "saddle's energy from the gas", "definition": "The energy of the saddle less that of the reactants apart. It's negative where the saddle lies below the gas's level.", "eV": {"r²SCAN+rVV10": -2.42, "HSE06-D3(BJ)": -1.99, "rev-vdW-DF2": -2.7, "RPBE": -2.03}, "agreement": "The slab's 3 methods with dispersion agree on the sign, and span 0.71 eV, or 29% of r²SCAN+rVV10's value. RPBE, without dispersion, has the same sign as r²SCAN+rVV10.", "zero_point_term_to_add_eV": {"r²SCAN+rVV10": 0.02}}, {"quantity": "reverse barrier, for a part of the step", "definition": "The energy of the saddle less that of the path's end.", "eV": {"r²SCAN+rVV10": 1.2, "HSE06-D3(BJ)": 1.15, "rev-vdW-DF2": 1.03, "RPBE": 1.23}, "agreement": "The slab's 3 methods with dispersion span 0.17 eV, or 14% of r²SCAN+rVV10's value.", "zero_point_term_to_add_eV": {"r²SCAN+rVV10": -0.05}}, {"quantity": "reaction energy", "definition": "The energy of the path's end less that of the reactants apart. It's negative where the step releases energy. The product is the minimum in which this path ends, and may not be the lowest.", "eV": {"r²SCAN+rVV10": -3.61, "HSE06-D3(BJ)": -3.15, "rev-vdW-DF2": -3.73, "RPBE": -3.27}, "agreement": "The slab's 3 methods with dispersion agree on the sign, and span 0.58 eV, or 16% of r²SCAN+rVV10's value. RPBE, without dispersion, has the same sign as r²SCAN+rVV10.", "zero_point_term_to_add_eV": {"r²SCAN+rVV10": 0.06}}], "notes": ["HSE06-D3(BJ)'s values are less sure, since the program warned of the path's start and the path's end (dispersion reference change).", "RPBE's values are less sure, since the program warned of the saddle (changed spin)."], "states": {"about": "All of these are r²SCAN+rVV10's, unless a key names another method. An atom's number is its place in the cell, and a bonded neighbour is any atom within about 1.3 times the sum of the covalent radii, which at a saddle can be a mere contact. Energies count from the surface before the step, with any arriving gas far away. An imaginary wavenumber is from DFT's curvature along a direction that the optimiser's model gave, so its size is a lower limit. Bader's charges are left out where their basins were doubtful, and on a slab with covalent bonds between like atoms, where their signs can mislead. Löwdin's are on another scale, and are too positive by the electrons that their orbitals miss, as their mean shows. Atoms' moments are Hirshfeld's. A slab's gap and edges are those of the whole thin slab at its k-points, surface states and underside included, so they aren't the material's own. Those points omit Γ, so they can overstate even the slab's gap, and serve only to compare states. The dipole is the whole cell's, and is positive where its positive end is on top.", "in_order": [{"state": "the surface before the step", "is": "a minimum", "bonded_neighbours_Å": {"Si45": "Si54 2.30, Si48 2.35, Si46 2.42, Si30 2.47"}, "loewdin_charges_e": {"Si45": -0.02, "mean of all atoms": 0.05}, "gap_eV": {"r²SCAN+rVV10": 1.47, "HSE06-D3(BJ)": 1.9}, "band_edges_from_the_vacuum_eV": {"r²SCAN+rVV10": {"highest_filled": -6.08, "lowest_empty": -4.61}, "HSE06-D3(BJ)": {"highest_filled": -6.4, "lowest_empty": -4.51}}, "dipole_e_Å": -0.67}, {"state": "the arriving gas", "is": "an atom of F", "bonded_neighbours_Å": {"F75": "none"}, "loewdin_charges_e": {"F75": 0.0, "mean of all atoms": 0.0}, "moments_muB": {"molecule": 1.0, "F75": 1.0}}, {"state": "the path's start", "is": "a minimum", "energy_eV": -2.92, "lengths_Å": {"Si45–F75": 2.95}, "bonded_neighbours_Å": {"Si45": "Si54 2.33, Si48 2.34, Si46 2.41, Si30 2.47", "F75": "Si48 1.63"}, "loewdin_charges_e": {"Si45": -0.06, "F75": -0.49, "mean of all atoms": 0.05}, "gap_eV": {"r²SCAN+rVV10": 0.0, "HSE06-D3(BJ)": 0.0}, "dipole_e_Å": -0.73, "other_bonds_since_the_reactants": "Si48–F75 formed"}, {"state": "the saddle", "is": "a saddle", "energy_eV": -2.42, "lengths_Å": {"Si45–F75": 1.89}, "imaginary_wavenumber_per_cm": 131, "bonded_neighbours_Å": {"Si45": "F75 1.89, Si54 2.33, Si48 2.42, Si46 2.43, Si30 2.66", "F75": "Si45 1.89, Si48 1.95"}, "loewdin_charges_e": {"Si45": 0.27, "F75": -0.45, "mean of all atoms": 0.05}, "moments_muB": {"cell": 1.0, "Si30": 0.13, "Si45": 0.13, "Si48": 0.12}, "gap_eV": {"r²SCAN+rVV10": 0.28, "HSE06-D3(BJ)": 0.61}, "dipole_e_Å": -0.67, "other_bonds_since_the_reactants": "Si48–F75 formed"}, {"state": "the path's end", "is": "a minimum", "energy_eV": -3.61, "lengths_Å": {"Si45–F75": 1.61}, "bonded_neighbours_Å": {"Si45": "F75 1.61, Si54 2.36, Si46 2.37, Si48 2.41", "F75": "Si45 1.61"}, "loewdin_charges_e": {"Si45": 0.62, "F75": -0.46, "mean of all atoms": 0.05}, "moments_muB": {"cell": 1.0, "Si30": 0.5}, "gap_eV": {"r²SCAN+rVV10": 1.06, "HSE06-D3(BJ)": 1.41}, "dipole_e_Å": -0.77, "other_bonds_since_the_reactants": "Si30–Si45 parted"}]}, "structures": {"about": "Positions in Å of the reacting groups and the atoms that hold them, with the vacuum along +z. The minima and saddles are r²SCAN+rVV10's. The slab is periodic in its plane, so two bonded atoms may be printed a cell apart.", "the path's start": "Si30 3.82 2.26 11.60; Si45 3.63 2.17 14.06; Si46 3.04 4.02 15.49; Si48 5.25 0.84 15.09; Si54 1.69 0.98 14.55; F75 4.19 0.08 16.07", "the saddle": "Si30 3.81 2.18 11.58; Si45 3.58 2.01 14.23; Si46 3.07 3.94 15.60; Si48 5.74 1.06 14.76; Si54 1.50 1.00 14.50; F75 3.98 0.68 15.51", "the path's end": "Si30 3.85 2.20 11.26; Si45 3.64 2.02 15.55; Si46 2.96 4.26 15.96; Si48 5.74 1.11 14.83; Si54 1.66 1.02 14.76; F75 3.73 1.48 17.06"}, "notes_on_the_results": {"doubts": ["The layer is crowded, with a Cl of the reacting atom 3.05 Å from another atom's, and the energies include that strain or its relief.", "By the path's end, Si30–Si45 parted too. The search didn't ask for that, and the energies include it.", "One of the potential's lowest adsorbed complexes reacted as DFT relaxed it, by this step or another, so there may be a way with no barrier.", "In the path's start the total moment doesn't fit the number of electrons, since levels are partly filled over the k-points. That is no true spin state of one reacting site.", "In the surface before the step Cl74 lies 2.2 Å under Si46, where it may not get directly from the gas.", "The program warned of the electronic state or energy of the saddle (changed spin)."]}, "run_times": ["search for the lowest product with the learned potential PET-MAD and D3(BJ), 2 runs (74 to 75 atoms): 189 to 251 s each on 16 vCPUs (AMD EPYC).", "r²SCAN+rVV10 relaxation, with the learned potential PET-MAD choosing the steps, 9 runs (72 to 75 atoms): 22 to 4,462 s each on 16 vCPUs (AMD EPYC, AMD EPYC 9755, Intel Xeon).", "r²SCAN+rVV10 single point, with a search for lower electronic states, 14 runs (72 to 75 atoms): 39 to 759 s each on 16 vCPUs (AMD EPYC, AMD EPYC 9755, Intel Xeon, Intel Xeon 6975P-C).", "r²SCAN+rVV10 relaxation of a molecule in the DFT code, with the learned potential PET-MAD choosing the steps, 2 runs (1 to 2 atoms): 10 to 19 s each on 8 vCPUs (AMD EPYC).", "r²SCAN+rVV10 single point of a molecule in the DFT code, with a search for lower electronic states, 2 runs (1 to 2 atoms): 13 to 22 s each on 8 vCPUs (AMD EPYC).", "relaxations with the learned potential PET-MAD and D3(BJ) (74 atoms): 126 s on 8 vCPUs (AMD EPYC).", "search for the step's paths with the learned potential PET-MAD and D3(BJ), 2 runs (75 atoms): 1,486 to 1,978 s each on 16 vCPUs (Intel Xeon).", "starts for a second search with the learned potential PET-MAD and D3(BJ), 2 runs (75 atoms): 129 to 133 s each on 8 vCPUs (AMD EPYC, Intel Xeon).", "searches for saddles and their ends with a learned potential, and not DFT, 2 runs (75 atoms): 6 to 11 s each on one shared H100.", "r²SCAN+rVV10 search for saddles and their ends in the DFT code, with the learned potential PET-MAD choosing the steps, 2 runs (75 atoms): 1,533 to 5,699 s each on 16 vCPUs (AMD EPYC, Intel Xeon).", "rev-vdW-DF2 single point of a molecule in the DFT code, with a search for lower electronic states (1 atoms): 17 s on 8 vCPUs (AMD EPYC).", "RPBE single point of a molecule in the DFT code, with a search for lower electronic states (1 atoms): 8 s on 8 vCPUs (AMD EPYC).", "HSE06-D3(BJ) single point of a molecule in the DFT code, with a search for lower electronic states (1 atoms): 10 s on 8 vCPUs (AMD EPYC).", "rev-vdW-DF2 single point, with a search for lower electronic states, 4 runs (74 to 75 atoms): 70 to 355 s each on 16 vCPUs (AMD EPYC, AMD EPYC 9R45, Intel Xeon).", "RPBE single point, with a search for lower electronic states, 4 runs (74 to 75 atoms): 48 to 68 s each on 16 vCPUs (AMD EPYC, Intel Xeon).", "HSE06-D3(BJ) single point, with a search for lower electronic states, 2 runs (74 to 75 atoms): 433 to 443 s each on 16 vCPUs (AMD EPYC, Intel Xeon).", "r²SCAN+rVV10 force constants by finite differences in the DFT code, 10 runs (74 to 75 atoms): 549 to 2,628 s each on 16 vCPUs (AMD EPYC 9755).", "r²SCAN+rVV10 force constants by finite differences in the DFT code (1 atoms): 24 s on 8 vCPUs (AMD EPYC).", "HSE06-D3(BJ) single point, with a search for lower electronic states, 2 runs (75 atoms): 16 to 22 s each on one H100.", "rev-vdW-DF2 single points on 3 structures in the DFT code, with a search for lower electronic states (75 atoms): 442 s on 16 vCPUs (Intel Xeon).", "RPBE single points on 3 structures in the DFT code, with a search for lower electronic states (75 atoms): 385 s on 16 vCPUs (AMD EPYC).", "HSE06-D3(BJ) single points on 3 structures in the DFT code, with a search for lower electronic states (75 atoms): 55 s on one H100.", "search for open lines to the bond with the learned potential PET-MAD and D3(BJ) (75 atoms): 1,098 s on 16 vCPUs (AMD EPYC).", "r²SCAN+rVV10 search for a direct attack in the DFT code, with the learned potential PET-MAD choosing the steps, 5 runs (75 atoms): 934 to 5,955 s each on 16 vCPUs (AMD EPYC, Intel Xeon).", "first guesses at the step's saddles with the learned potential PET-MAD and D3(BJ) (75 atoms): 127 s on 16 vCPUs (Intel Xeon).", "relaxations with a learned potential, and not DFT (75 atoms): 16 s on one shared H100.", "checks of the proposed structures with the learned potential PET-MAD and D3(BJ) (75 atoms): 21 s on 8 vCPUs (AMD EPYC).", "search for an intact product with the learned potential PET-MAD and D3(BJ) (75 atoms): 196 s on 16 vCPUs (Intel Xeon).", "rev-vdW-DF2 single points on 2 structures in the DFT code, with a search for lower electronic states (75 atoms): 157 s on 16 vCPUs (AMD EPYC).", "RPBE single points on 2 structures in the DFT code, with a search for lower electronic states (75 atoms): 143 s on 16 vCPUs (AMD EPYC).", "HSE06-D3(BJ) single points on 2 structures in the DFT code, with a search for lower electronic states (75 atoms): 39 s on one H100.", "single points of a molecule or a capped cluster in HSE06-D3(BJ), ωB97M-V, r²SCAN+rVV10, in a triple-zeta basis, in the DFT code, 3 runs (1 to 26 atoms): 3 to 318 s each on 8 vCPUs (AMD EPYC, Intel Xeon).", "CCSD(T) of a molecule or a capped cluster in a triple-zeta basis, with MP2 in a quadruple-zeta one, in the DFT code, 2 runs (25 to 26 atoms): 113 to 1,262 s each on 32 vCPUs (AMD EPYC).", "CCSD(T) of a molecule or a capped cluster in a triple-zeta basis, with MP2 in a quadruple-zeta one, in the DFT code (1 atoms): 5 s on 8 vCPUs (AMD EPYC)."]}